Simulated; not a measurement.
{"formula": "V2O5", "space_group": "Cc", "property": "point defect", "of": {"defect": "Mn on V's site", "site": ["V", "4a", 0, 0.1266, 0]}, "method": {"name": "HSE06 supercell at one k-point, with the atoms held where r²SCAN left them after a search in PBEsol, and corrected for its size", "program": "VASP 6.6.1, with our DFT code for the band gap and the permittivities, and pydefect 0.10.1 for the correction", "known_error": "Twelve levels of V to Ni in five semiconductors, none an oxide or halide, lay 0.2 eV too near the valence band on average and up to 0.75."}, "notes": ["VASP then ran HSE06 on five of the defect's structures and on the perfect cell, with the atoms held. Those are the states that were stable in r²SCAN or might become so, with any other spin that lay lowest in PBEsol but that neither of the two could hold, and the hybrid hasn't tested any other charge. The valence-band top is the perfect cell's highest level, moved by r²SCAN's step from its k-point to the true top, and the gap of 3.0 eV is HSE06's by our DFT code.", "Where Mn has a partly filled d or f shell, its levels are less sure, since its structures and spins come from semilocal functionals, and a hybrid too can misplace such a shell.", "Only the nearest neighbours are listed, so longer bonds may be left out.", "The remaining notes are on the crystal's structure and ground state.", "The gap in r²SCAN is typically 20 to 30% too narrow, by our tests."], "caution": "Some of these results are doubtful; see the notes after them.", "values": {"host_band_gap_eV": 2.98, "stable_charges": [2, 1, 0, -2], "further_charges_may_be_stable": true, "transition_levels": [{"charges": "+2/+1", "above_valence_band_eV": 1.07, "below_conduction_band_eV": 1.91}, {"charges": "+1/0", "above_valence_band_eV": 1.28, "below_conduction_band_eV": 1.7}, {"charges": "0/-2", "above_valence_band_eV": 2.09, "below_conduction_band_eV": 0.88}]}, "structure": {"cell": {"a": 7.603, "b": 7.31, "c": 7.568, "beta": 116.41}, "sites": [["V", "4a", 0, 0.1266, 0], ["V", "4a", 0.2024, 0.2708, 0.7061], ["O", "4a", 0.1191, 0.2632, 0.9038], ["O", "4a", 0.1623, -0.0197, 0.1732], ["O", "4a", 0.3306, 0.5039, 0.3222], ["O", "4a", 0.3906, 0.245, 0.6119], ["O", "4a", 0.5167, 0.1575, 0.0203]], "relaxed_in": "r²SCAN", "starting_structure": "a calculated one from the Open Quantum Materials Database"}, "ground_state": {"method": "r²SCAN", "program": "our DFT code", "energy_above_hull_meV_per_atom": 15, "magnetic_order": "none"}, "notes_on_the_results": {"notes": ["Charges from +2 to −2 were calculated, in a supercell of 70 atoms whose images lie 10.5 Å apart. There, at one mean-value k-point, away from Γ, VASP relaxed 26 defect structures with PBEsol, and then, with r²SCAN, the best at each charge that the defect held. A relaxation stops, often at its first step in the second functional, once it is predicted to gain under 4 meV more in the first or 8 meV in the second, and that gain is counted. One that runs out of steps may have up to 50 meV left. The size correction (after Kumagai and Oba) uses a static permittivity of 16 to 34 by axis. Of two sites it is on the one that is lowest at a charge of +2, by 1.50 eV in PBEsol. Its other charges were started only there, and on another site its levels may differ.", "As the Fermi level rises through the gap, the defect's charge goes from +2 to +1, then 0, then −2. (+2/+1) lies 1.07 eV above the valence-band top and 1.91 eV below the conduction-band bottom. (+1/0) lies 1.28 eV above the valence-band top and 1.70 eV below the conduction-band bottom. (0/−2) lies 2.09 eV above the valence-band top and 0.88 eV below the conduction-band bottom. It takes more than one electron at once, but there the charge −1 lies 0.01 eV higher, so near that a negative U isn't shown.", "Counting from the valence-band top, the study from r²SCAN's energies, in the same gap, has (+2/+1) at 1.47 eV; (+1/0) at 1.68 eV; (0/−1) at 2.34 eV; (−1/−2) at 2.44 eV.", "At a charge of +2, it has 4 O at 1.61 Å, where V had 4 O at 1.68 to 1.72 Å. At a charge of +1, with one unpaired electron and 82% of the atoms' spin on one Mn, it has 4 O at 1.65 Å, where V had 4 O at 1.68 to 1.72 Å. At a charge of 0, with two unpaired electrons and 87% of the atoms' spin on one Mn, it has 4 O at 1.68 Å, where V had 4 O at 1.68 to 1.72 Å. At a charge of −2, with four unpaired electrons and 76% of the atoms' spin on one Mn, it has 4 O at 1.77 to 1.82 Å, where V had 4 O at 1.68 to 1.72 Å.", "At a charge of −2, HSE06 leaves a force of 1.7 eV/Å, net of any in the perfect cell, on an atom, so that state might gain up to some tenths of an eV by relaxing.", "The charge +1 is stable by only 0.10 eV, which is within this method's error, so it may not be stable at all. In such a compound of V, HSE06's gap may be too wide as well as too narrow, and the levels' depths err with it.", "The remaining notes are on the crystal's structure and ground state.", "The crystal lies 15 meV per atom above another structure of this formula, one from our own calculations in space group P4/n."]}, "run_times": {"this_property": ["Our DFT code, r²SCAN single point (14 atoms, 63 k-points): 11 s on 4 vCPUs (AMD EPYC).", "Our DFT code, HSE06 single point with band energies (14 atoms, 63 k-points, bands at 2 k-points): 73 s on 16 vCPUs (AMD EPYC).", "Our DFT code, r²SCAN single point with band energies (14 atoms, 96 k-points, bands at 4 k-points): 15 s on 4 vCPUs (AMD EPYC).", "Our DFT code, r²SCAN DFPT Γ-point phonons, permittivity and Born charges with their ground state (14 atoms, 100 k-points, further k-points of its own for the field's response): 50 s on 16 vCPUs (AMD EPYC).", "pydefect, finite-size charge corrections, 28 runs: 2 to 4 s each on 4 vCPUs, summing to 72 s.", "Its runs, timed or not, include those on the perfect crystal, and the semilocal search for the defect's structures."]}}